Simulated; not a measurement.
{"formula": "TaSnSb", "space_group": "Fddd", "property": "orbital make-up of the electronic states", "method": {"name": "r²SCAN, with Löwdin's projections of the states", "program": "our DFT code", "known_error": "In our tests on 61 crystals, our DFT code and VASP agreed within 0.05 eV on a centre and 1 point on a share nine times in ten, but another choice of orbitals often changes a share by 10 to 60% of itself, and typically moves a centre by 0.1 eV, or by 0.3 for an early metal's d and 0.7 for a metal's p."}, "notes": ["Our DFT code projects the states on free atoms' orbitals, made orthogonal by Löwdin's method, and our own script averages over energy, so counts and shares are approximate.", "A shell's centre is the mean energy of the middle 80% of its filled states, over all its element's atoms, and its marks are the means around their 10% and 90% points. Its count includes its share of the bonds, so a formally empty shell has one too.", "Energies are from the Fermi level, and states are counted down to −17 eV. A shell may have gaps between its marks, so its centre is a mean and needn't be a level. Weight in a distant band can pull a mark far out, and the centre too.", "Densities of states are of both spins, and are converged to about 5%, except beside narrow peaks and in dips. Those at the Fermi level are averaged over about 0.1 eV, so beside a steep edge they take in its tail.", "The rest of the states lies in shells that aren't named, such as most elements' outer s, or in no orbital, as between the atoms. Most metals' empty p shells aren't projected on, so their neighbours' counts and shares take in part of that weight.", "These states are calculated without spin–orbit coupling, which would split Sb 5p, Sn 5p and Ta 5d.", "The remaining notes are on the crystal's structure and ground state.", "r²SCAN puts grey tin, the reference for Sn, about 0.1 eV per atom too far below white tin, the metal (against the real difference in Mehl et al., arXiv:2010.07168). So a metal's formation energy can be about 0.1 eV too high for each Sn atom, as our fit to measured intermetallics also finds, with a wide scatter. That changes its energy above the hull only where elemental Sn is a competing phase."], "values": {"filled_shells": {"Ta 5d": {"electrons_per_atom": 4.2, "centre_eV": -2.76, "lower_mark_eV": -6.6, "upper_mark_eV": -0.9}, "Sn 5s": {"electrons_per_atom": 1.4, "centre_eV": -7.75, "lower_mark_eV": -10.1, "upper_mark_eV": -3.9}, "Sn 5p": {"electrons_per_atom": 2.6, "centre_eV": -3.52, "lower_mark_eV": -8.5, "upper_mark_eV": -1.1}, "Sb 5s": {"electrons_per_atom": 1.6, "centre_eV": -10.03, "lower_mark_eV": -12.1, "upper_mark_eV": -5.4}, "Sb 5p": {"electrons_per_atom": 3.3, "centre_eV": -3.84, "lower_mark_eV": -7.8, "upper_mark_eV": -1.6}}, "states_at_the_fermi_level_per_eV_per_atom": 0.4, "mean_states_per_eV_per_atom_in_ranges_from_the_fermi_level": {"−1.5 to 0 eV": 0.36, "−0.3 to 0 eV": 0.29, "0 to 0.3 eV": 0.44, "0 to 1.5 eV": 0.57}, "shares_at_the_fermi_level_percent": {"Ta 5d": 60, "Sn 5p": 20, "Sb 5p": 9, "Sb 5s": 2, "Sn 5s": 2, "the rest": 7}, "states_at_the_fermi_level_per_eV_per_atom_of_its_element": {"Ta 5d": 0.73, "Sn 5s": 0.021, "Sn 5p": 0.24, "Sb 5s": 0.025, "Sb 5p": 0.12}}, "structure": {"origin_choice": 2, "cell": {"a": 5.524, "b": 9.858, "c": 19.448}, "sites": [["Ta", "16g", 0.125, 0.125, 0.2515], ["Sn", "16f", 0.125, 0.2937, 0.125], ["Sb", "16g", 0.125, 0.125, 0.5504]], "relaxed_in": "r²SCAN", "starting_structure": "a calculated one from the Alexandria database"}, "ground_state": {"method": "r²SCAN", "program": "our DFT code", "energy_above_hull_meV_per_atom": 55, "magnetic_order": "none"}, "notes_on_the_results": {"notes": ["Within 1.5 eV of the Fermi level the density of states, per eV and atom and averaged over about 0.1 eV, is highest (0.74) at +1.45 eV. Within 1.5 eV of the Fermi level it is lowest (0.22) at −0.50 eV."]}, "run_times": {"this_property": ["Our DFT code, r²SCAN single point with density of states (12 atoms, 8×8×8 k-mesh, 14×14×14 k-mesh for the density of states): 57 s on 16 vCPUs (AMD EPYC)."]}}